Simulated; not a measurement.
{"formula": "SrGeVO5", "space_group": "C2/c", "property": "band gap", "method": {"name": "HSE06, without phonons or spin–orbit coupling", "program": "dft", "known_error": "In our tests on seven magnetic oxides of Ti or V, HSE06's gap was 0.9 to 2.2 eV wider than the measured one."}, "notes": ["Whether the gap is direct is judged in the zone of the magnetic cell, which is twice as large as the crystal's primitive cell and folds its bands.", "HSE06 can hold up moments and open a false gap in a compound that is really a metal, as many with one d electron or a mixed valence are.", "The remaining notes are on the crystal's structure and ground state.", "r²SCAN+U can choose the wrong magnetic order, or give one to a crystal that really has none.", "A U can give moments to a compound with one d electron that really has none, as it does the metal SrVO₃, and VO₂, whose ions really pair."], "values": {"band_gap_eV": 2.36, "gap_type": "indirect, but nearly direct", "least_direct_gap_eV": 2.37, "sizes_of_the_largest_moments_within_atomic_spheres_μB": {"V": 0.79}}, "structure": {"cell": {"a": 6.762, "b": 9.075, "c": 7.069, "beta": 112.95}, "sites": [["Sr", "4e", 0, 0.3318, 0.25], ["Ge", "4e", 0, 0.6884, 0.25], ["V", "4a", 0, 0, 0], ["O", "4e", 0, 0.0521, 0.25], ["O", "8f", 0.1007, 0.2028, 0.6024], ["O", "8f", 0.194, 0.4319, 0.9171]], "relaxed_in": "r²SCAN+U (U = 1 eV on V)", "starting_structure": "a calculated one from the Alexandria database"}, "ground_state": {"method": "r²SCAN+U", "program": "dft", "energy_above_hull_meV_per_atom": 1, "band_gap_eV": 0.85, "magnetic_order": "antiferromagnetic"}, "run_times": {"this_property": ["HSE06 single point with band energies (32 atoms, 3×3×3 k-mesh, bands at 7 k-points, spin-polarised): 2.0 min on 16 vCPUs (AMD EPYC)."]}}